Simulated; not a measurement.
{"formula": "Sr2In17", "space_group": "R-3m", "property": "relaxed structure and formation energy", "method": {"name": "r²SCAN", "program": "dft", "known_error": "On alloys and other crystals with few anions or none in our tests, it missed measured formation enthalpies by 0.05 eV per atom and volumes by 1.5% on average. Its competing phases and elements may have used any of our builds. Put on one zero, their energies agreed within 0.13 meV per atom in nine of ten, but about one magnetic run in fifty ended in another state."}, "notes": ["The hull is built from a list of measured and predicted phases of these elements, in the same method. Most of those were relaxed by a learned potential and then loosely by DFT, which in a few left the potential's cell as it was.", "The states at the Fermi level are averaged over about 0.1 eV.", "A label such as In1 counts that element's sites, in the structure's order.", "The formation energy is relative to fcc Sr (ferromagnetic in r²SCAN, unlike the real metal; the moments lower that metal by about 8 meV per Sr atom) and tetragonal In."], "caution": "Some of these results are doubtful; see the notes after them.", "values": {"formation_energy_eV_per_atom": -0.184, "energy_above_hull_meV_per_atom": 40, "cohesive_energy_eV_per_atom": 2.52, "band_gap_eV": 0.0, "states_at_fermi_level_per_eV_per_atom": 0.38, "unenhanced_sommerfeld_coefficient_mJ_per_K2_per_mol_of_atoms": 0.89, "density_g_per_cm3": 6.71, "volume_Å3_per_atom": 27.71, "magnetic_order": "none", "dimensions_of_bonding": 3, "is_polar": false, "nearest_neighbours_Å": {"In–In": 2.85, "Sr–In": 3.54}, "neighbours": {"Sr": "16 In at 3.54 to 3.75 Å", "In1": "9 In (3 at 3.06 and 6 at 3.49 Å) and 1 Sr at 3.58 Å", "In2": "10 In (2 at 3.06, 4 at 3.41 and 4 at 3.60 Å) and 2 Sr at 3.60 Å", "In3": "8 In (4 at 2.85 to 3.03 and 4 at 3.49 to 3.60 Å) and 2 Sr at 3.54 Å", "In4": "8 In (4 at 3.00 to 3.03 and 4 at 3.41 to 3.48 Å) and 2 Sr at 3.73 and 3.75 Å"}, "lowest_mixture_of_other_formulas": [{"formula": "SrIn6", "space_group": "P4/nbm", "share_of_atoms": 0.737, "formation_energy_eV_per_atom": -0.297, "structure_is_from": "Alexandria"}, {"formula": "In", "space_group": "Cmce", "share_of_atoms": 0.263, "formation_energy_eV_per_atom": -0.019, "lies_below_the_elements_reference": true, "structure_is_by_analogy": true}], "energy_above_that_mixture_meV_per_atom": 40}, "structure": {"cell": {"a": 9.614, "c": 19.732}, "sites": [["Sr", "6c", 0, 0, 0.2832], ["In", "6c", 0, 0, 0.1018], ["In", "9d", 0.5, 0, 0.5], ["In", "18f", 0.2963, 0, 0], ["In", "18h", 0.1208, 0.8792, 0.4438]], "relaxed_in": "r²SCAN", "before_relaxation": {"source": "a calculated one from the Alexandria database", "space_group": "R-3m", "cell": {"a": 10.86, "c": 16.24}, "sites": [["Sr", "6c", 0, 0, 0.3403], ["In", "6c", 0, 0, 0.1001], ["In", "9d", 0.5, 0, 0.5], ["In", "18f", 0.2961, 0, 0], ["In", "18h", 0.161, 0.839, 0.4754]]}}, "notes_on_the_results": {"notes": ["DFT reaches this structure both by itself and after a learned potential has taken the relaxation's first steps. No distortion of lower symmetry was looked for, except any that an order of spins or orbitals brings, so the crystal may be unstable against one.", "The crystal's relaxation moved far from the starting structure.", "No moments survive from a start with parallel spins."]}, "run_times": {"relaxation_and_ground_state": ["The learned potential PET-MAD, first guess at the structure, which DFT may not use (19 atoms): 13 s on 4 vCPUs (AMD EPYC).", "r²SCAN single point, 3 runs (19 atoms): from 19 s (4×4×4 k-mesh, light settings) to 42 s (3×3×3 k-mesh, spin-polarised) on 4 vCPUs (Intel Xeon), summing to 1.7 min.", "r²SCAN single point, 2 runs (19 atoms): 13 s (175 k-points) and 15 s (4×4×4 k-mesh, spin-polarised, light settings) on 16 vCPUs (Intel Xeon).", "r²SCAN relaxation, 4 runs (19 atoms): from 8 s (80 k-points, 2 steps) to 32 s (80 k-points, 11 steps) on 16 vCPUs, summing to 86 s.", "r²SCAN single point with band energies (19 atoms, 80 k-points, bands at 69 k-points): 29 s on 16 vCPUs (Intel Xeon).", "Together these used 46 vCPU-minutes."]}}